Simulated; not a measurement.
{"formula": "Mg2RuSi2", "space_group": "C2/m", "property": "Mössbauer parameters", "of": {"nucleus": "99Ru"}, "method": {"name": "r²SCAN", "program": "dft", "known_error": "In our tests its isomer shifts missed 11 measured ones by 0.06 mm/s on average, of a range of 1.9."}, "notes": ["The parameters are for atoms at rest. Velocities are for the γ ray of 89.4 keV. The coupling is eQVzz, for the excited level's tabulated quadrupole moment Q of +231 mb (Stone, IAEA, INDC(NDS)-0833, 2021).", "The isomer shift is against Ru metal, from the density at the nucleus by a straight line that is fitted to the measured shifts of 11 sites. Four of those are complex ions, which we calculated in salts of our own choice. We haven't compared this nucleus's calculated couplings with measured ones.", "Where the asymmetry is near 1, the signs and Vzz's axis say little."], "values": {"sites": {"Ru": {"isomer_shift_mm_per_s": -0.26, "quadrupole_coupling_mm_per_s": -0.33, "Vzz_1e21_V_per_m2": -4.22, "asymmetry": 0.91, "Vzz_axis": "at 61° to its shortest bond (to Si)"}}}, "structure": {"cell": {"a": 9.853, "b": 4.043, "c": 9.606, "beta": 118.5}, "sites": [["Mg", "4i", 0.0081, 0, 0.1786], ["Mg", "4i", 0.1957, 0, 0.6112], ["Ru", "4i", 0.2745, 0, 0.1307], ["Si", "4i", 0.3607, 0, 0.9392], ["Si", "4i", 0.4975, 0, 0.6208]], "relaxed_in": "r²SCAN", "starting_structure": "a calculated one from the Alexandria database"}, "ground_state": {"method": "r²SCAN", "program": "dft", "energy_above_hull_meV_per_atom": 30, "magnetic_order": "none"}, "notes_on_the_results": {"notes": ["By Löwdin's projections, Ru's d orbitals hold 7.81 electrons, and dxy + dx²−y² − (dxz + dyz)/2 − dz² is −0.13, with z along the axis of Vzz. These counts move charge from anions to cations, so they compare only between sites with like neighbours, and to about 0.03 electron. A positive imbalance makes Vzz more positive, but uneven p orbitals, which aren't counted, often outweigh it."]}, "run_times": {"this_property": ["r²SCAN single point with electric field gradients, 2 runs (10 atoms): 12 s (1,200 k-points) and 20 s (2,400 k-points) on 16 vCPUs (AMD EPYC).", "r²SCAN single point (10 atoms, 540 k-points): 11 s on 16 vCPUs (AMD EPYC).", "Together these used 11 vCPU-minutes."]}}